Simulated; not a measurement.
{"material": "amorphous Al₆₃Hf₁₆Zr₁₆Si₅ oxide", "nominal_atomic_percent": {"Al": 23.46, "Hf": 5.96, "O": 62.76, "Si": 1.86, "Zr": 5.96}, "how_its_cells_were_made": "The learned potential PET-MAD-S 1.6 cooled 6 melts of about 102 atoms (starting temperature 3000 to 3500 K) at 66 to 77 K/ps, with its pressure corrected to DFT's, to 45% of their starting temperature, and then to 300 K in a few ps. VASP, in r²SCAN+rVV10 without spin, then relaxed each glass's atoms and volume at 0 K. Springs kept the hot anions from pairing. So fast a quench leaves more disorder than a real glass has, and the composition may really crystallise or unmix.", "cell": "Number 2 of 6. One cell's values scatter about the glass's.", "atoms_in_the_cell": {"Al": 24, "Hf": 6, "O": 64, "Si": 2, "Zr": 6}, "structure": {"method": "A learned potential's quench, last relaxed in r²SCAN+rVV10 by our DFT code.", "cubic_cell_side_angstrom": 10.535, "positions_angstrom": {"Al": [[5.09, 3.56, 2.4], [4.08, 5.11, 4.56], [7.89, 4.75, 3.43], [6.33, 0.81, 0.32], [3.47, 4.33, 0.38], [1.83, 3.83, 2.97], [7.2, 2.79, 8.5], [10.04, 6.55, 7.83], [1.2, 4.03, 5.84], [0.53, 8.49, 9.35], [6.32, 5.93, 1.41], [7.45, 5.39, 9.06], [10.17, 3.27, 9.79], [8.28, 3.34, 1.1], [8.86, 4.29, 6.37], [6.94, 0.15, 8.38], [3.48, 1.18, 1.28], [10.28, 9.92, 4.53], [4.57, 4.44, 8.01], [0.33, 1.32, 1.73], [3.31, 9.58, 8.5], [4.56, 8.78, 0.56], [5.05, 0.34, 3.9], [1.02, 0.47, 9.81]], "Hf": [[0.24, 5.72, 1.06], [2.79, 8.16, 3.46], [2.18, 1.08, 4.51], [6.05, 8.03, 3.53], [7.73, 1.05, 3.3], [2.49, 6.71, 6.87]], "O": [[3.24, 8.36, 1.59], [1.33, 9.7, 3.49], [2.93, 4.94, 5.91], [10.51, 10.4, 0.69], [3.53, 3.9, 3.39], [5.72, 4.46, 4.46], [4.75, 0.07, 0.68], [4.78, 2.76, 7.09], [0.01, 10.07, 8.5], [4.64, 8.68, 9.32], [6.64, 0.78, 5.03], [5.41, 0.02, 7.43], [3.34, 4.52, 9.21], [2.05, 9.5, 9.68], [8.73, 5.34, 7.82], [3.48, 8.5, 7.1], [7.14, 9.99, 10.06], [4.59, 6.14, 7.25], [7.42, 3.36, 6.75], [9.4, 7.67, 9.13], [1.74, 7.48, 5.2], [9.97, 2.63, 0.93], [1.89, 4.56, 1.34], [0.89, 4.68, 4.17], [6.15, 4.27, 8.76], [0.74, 0.26, 5.69], [3.04, 0.72, 7.98], [0.59, 7.62, 0.4], [4.42, 9.17, 4.19], [7.6, 5.97, 0.18], [5.62, 2.05, 3.27], [0.41, 1.98, 8.93], [1.89, 1.33, 0.61], [0.1, 4.94, 9.8], [2.07, 2.56, 5.69], [4.18, 2.77, 1.01], [6.66, 6.96, 8.68], [0.9, 6.96, 2.77], [7.5, 1.66, 1.35], [3.51, 0.7, 2.96], [8.66, 8.21, 1.42], [1.23, 2.17, 3.04], [6.19, 1.62, 9.32], [9.24, 4.81, 2.08], [10.18, 3.11, 6.47], [4.1, 0.98, 5.42], [9.68, 0.44, 3.1], [4.28, 6.74, 3.94], [9.66, 8.35, 3.94], [6.87, 8.12, 5.48], [1.16, 7.27, 8.23], [7.48, 9.11, 7.66], [5.89, 7.78, 1.23], [8.22, 1.29, 7.93], [9.41, 7.6, 6.42], [6.48, 9.96, 2.93], [7.02, 6.33, 3.04], [7.98, 2.95, 4.02], [8.79, 5.3, 4.91], [0.52, 5.58, 6.56], [8.93, 10.1, 5.74], [6.83, 4.1, 1.92], [8.34, 3.5, 9.76], [4.71, 5.19, 1.32]], "Si": [[8.23, 8.72, 6.26], [4.28, 1.17, 7.06]], "Zr": [[5.52, 7.97, 7.45], [10.46, 6.56, 4.63], [10.11, 1.06, 7.22], [7.76, 8.07, 10.21], [6.17, 2.7, 5.31], [10.43, 8.78, 1.95]]}}, "density": {"method": "The volume that VASP's r²SCAN+rVV10 gave after the learned potential's quench.", "known_error": "It was 4% from the measured density (root mean square) in 45 oxide glasses and dense films.", "g_per_cm3": 4.75}, "thermal_conductivity": {"method": "Calculated by the harmonic theory of Allen and Feldman, in r²SCAN+rVV10 without spin, by our plane-wave PAW DFT code. That relaxed the cell's atoms again at its volume, to 0.003 eV/Å, and found its force constants by perturbation theory, at 500 eV and Γ. They were interpolated to 4×4×4 wavevectors, with the long-ranged forces of the Born charges. A mode's diffusivity sums its couplings to the others by the heat flux, and we gave that sum's delta function a Gaussian's standard deviation of 1.4 meV, which is four spacings of the lower half of the modes. The modes have Bose–Einstein statistics, and the structure is frozen at every temperature. Anharmonicity, the long free paths of sound waves, any electrons' heat and a film's interfaces are left out.", "known_error": "It usually reads low, and it failed its check on films. For about 55 bulk oxide glasses at room temperature, it gave a median 0.8 of the measured value, and 0.65 to 1.1 for eight in ten. About a quarter of those were measured as diffusivities, which we multiplied by our own heat capacities. For 19 oxide and nitride films the median was 0.8 too, but that range was 0.5 to 1.6, and it predicted the changes between one laboratory's films no better than assuming none. In–Zn and In–Ga–Zn oxides read 0.45 to 0.75, and no oxide of Hf or Zr could be checked. Other temperatures are nearly unchecked, and the cold values can be much lower still, as Si₃N₄'s was at 100 K.", "at_300_k_w_per_m_k": 1.02, "along_x_y_and_z_at_300_k_w_per_m_k": [0.973, 1.09, 1.0], "by_temperature_w_per_m_k": {"100 K": 0.403, "150 K": 0.621, "200 K": 0.794, "250 K": 0.926, "300 K": 1.02, "400 K": 1.15, "500 K": 1.22, "600 K": 1.27}}, "dielectric_response": {"method": "Perturbation theory in r²SCAN+rVV10 by our DFT code, on a shifted 2×2×2 mesh, with the ions' part from the harmonic modes at Γ. One soft mode can dominate that part in a cell.", "known_error": "These weren't themselves checked against measurements. In 356 oxide cells both constants were a median 2% above those of a method in VASP, whose static constant erred by about 25% against measured oxides. That one was 1.6 to 1.8 times too high for five of nine films with much La or Zr, and only 0.4 to 0.6 of the four highest measured constants, those of Nb₂O₅, SrTa₂O₆, LaLuO₃ and a bismuth borate.", "electronic_dielectric_constant": 3.36, "static_dielectric_constant": 11.9, "mean_born_charges_e": {"Al": 2.93, "Hf": 4.55, "O": -2.07, "Si": 3.38, "Zr": 4.69}}, "run_times": ["r²SCAN+rVV10 relaxation, perturbation theory with a field and Allen–Feldman sums in our DFT code (102 atoms): 501 s on 16 vCPUs (AMD EPYC)."]}